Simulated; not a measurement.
{"formula": "Te", "space_group": "R-3m", "property": "band gap", "method": {"name": "HSE06, without phonons or spin–orbit coupling, but for the values that name the coupling", "program": "dft", "known_error": "In our tests on 27 semiconductors to which it gave under 1 eV, HSE06 missed the measured gap by 0.2 eV on average."}, "notes": ["The change that spin–orbit coupling makes to the gap is from HSE06 made self-consistent with it.", "The gap with the coupling is the one to compare with measurement.", "In our tests on 16 gaps under 4 eV, HSE06 with the coupling was 0.2 eV narrower than measured on average, and it can be 1 eV narrower in an ionic crystal.", "Coordinates of k are in the reciprocal axes of the conventional cell.", "The remaining notes are on the crystal's structure and ground state.", "The ground state's two gaps alone don't show whether spin–orbit coupling has inverted the bands."], "caution": "Some of these results are doubtful; see the notes after them.", "values": {"band_gap_eV": 0.46, "gap_type": "direct", "valence_top_at": "zone-boundary point k = (0, 0, 1.5)", "conduction_bottom_at": "zone-boundary point k = (0, 0, 1.5)", "least_direct_gap_eV": 0.46, "band_gap_with_spin_orbit_eV": 0.07, "least_direct_gap_with_spin_orbit_eV": 0.07}, "measured": ["Measured on Te (P3121): band gap 0.34 eV (direct).", "Measured on Te (P3121): band gap 0.33 eV (0 K, direct).", "Measured on Te (P3121): band gap 0.34 eV (300 K).", "Measured on Te (P3121): band gap 0.33 eV (0 K).", "Measured on Te (P3121): band gap 0.33 eV (298 K)."], "structure": {"cell": {"a": 4.192, "c": 20.224}, "sites": [["Te", "3a", 0, 0, 0], ["Te", "6c", 0, 0, 0.2428]], "relaxed_in": "r²SCAN+rVV10", "starting_structure": "a calculated one from the Open Quantum Materials Database"}, "ground_state": {"method": "r²SCAN+rVV10", "program": "dft", "energy_above_hull_meV_per_atom": 88, "band_gap_eV": 0.33, "band_gap_with_spin_orbit_eV": 0.07, "magnetic_order": "none"}, "notes_on_the_results": {"notes": ["In so narrow a gap the coupling may have inverted the bands, which this calculation doesn't check.", "The remaining notes are on the crystal's structure and ground state.", "The crystal lies 88 meV per atom above another structure of this formula, a measured one (COD 9008580) in space group P3_221, whose strongest bonds, judged by their lengths, form chains."]}, "run_times": {"this_property": ["HSE06 single point with band energies (3 atoms, 196 k-points, bands at 6 k-points): 21 s on 16 vCPUs (AMD EPYC).", "HSE06+SOC single point with band energies, 3 runs (3 atoms, 196 k-points): from 99 s (bands at 1 k-point) to 3.5 min (bands at 3 k-points) on 16 vCPUs (Intel Xeon), summing to 7.9 min.", "Together these used 2.2 vCPU-hours."]}}